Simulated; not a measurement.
{"formula": "CaMnSi", "space_group": "P4/nmm", "property": "band gap and magnetic moments under pressure", "method": {"name": "r²SCAN+rVV10, from cells of slightly less and more volume with the shape and atoms relaxed, at 0 K", "program": "dft", "known_error": "In our tests of r²SCAN on nine mostly stiff crystals without moments, the gap's dE/d ln V was on average 1.0 eV from the measured one and its dE/dP 7 meV per GPa, though a soft crystal's error per GPa can be many times that, and those tests say nothing of a magnet's slopes."}, "notes": ["The remaining notes are on the crystal's structure and ground state.", "r²SCAN+rVV10 can choose the wrong magnetic order, or give one to a crystal that really has none."], "caution": "The crystal's structure or ground state is in some doubt; see the notes after the results.", "structure": {"origin_choice": 2, "cell": {"a": 4.182, "c": 7.035}, "sites": [["Ca", "2c", 0.25, 0.25, 0.3331], ["Mn", "2a", 0.75, 0.25, 0], ["Si", "2c", 0.25, 0.25, 0.7903]], "relaxed_in": "r²SCAN+rVV10", "starting_structure": "a guess, made by putting other elements into a known structure and scaling its cell"}, "values": {"gap_slope_with_pressure_meV_per_GPa": -32.8, "gap_slope_with_log_volume_eV": 1.96, "least_direct_gap_slope_with_log_volume_eV": 1.92, "log_moment_slope_with_log_volume": 0.41, "hydrostatic_bulk_modulus_GPa": 59.8}, "ground_state": {"method": "r²SCAN+rVV10", "program": "dft", "energy_above_hull_meV_per_atom": 0, "band_gap_eV": 0.09, "magnetic_order": "antiferromagnetic"}, "notes_on_the_results": {"notes": ["With 1% less and more volume (steps of 0.01 in ln V), and the shape and atoms relaxed, in the same magnetic order, the pressure changes by +0.61 and −0.59 GPa, which is a bulk modulus of 59.8 GPa. Each 1% of volume changes a by 0.31% and c by 0.37%.", "The r²SCAN+rVV10 gap changes by −20 meV when squeezed and by +19 meV when stretched, so dE/d ln V is 1.96 eV and dE/dP is −32.8 meV per GPa.", "The least direct gap changes by −19 meV when squeezed and by +19 meV when stretched, so its dE/d ln V is 1.92 eV and its dE/dP is −32.0 meV per GPa.", "The integral of the spin density's size, which is 1.46 μB per atom, changes by −0.41% when squeezed and by +0.41% when stretched, so d ln m/d ln V is 0.41.", "The remaining notes are on the crystal's structure and ground state.", "The crystal's strongest bonds, judged by their lengths, formed layers before its relaxation, and now form a three-dimensional network.", "Calculated moments can open a gap as narrow as this crystal's in one that is really a metal, as r²SCAN's do in TaSe₂, though a real gap may also be wider."]}, "run_times": {"this_property": ["r²SCAN+rVV10 relaxation in a fixed cell, 5 runs (12 atoms, 392 k-points, spin-polarised): from 15 s (1 step) to 28 s (4 steps) on 16 vCPUs (AMD EPYC), summing to 98 s.", "r²SCAN+rVV10 single point with band energies, 3 runs (12 atoms, 392 k-points, spin-polarised): from 17 s to 24 s (both of those: bands at 111 k-points) on 16 vCPUs (AMD EPYC), summing to 59 s.", "Together these used 42 vCPU-minutes."]}}